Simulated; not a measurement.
{"formula": "TiS2", "space_group": "R-3m", "property": "one free layer's structure and bands, and the energy to peel it off the crystal", "method": {"name": "r²SCAN+rVV10, with HSE06 for the gap that is marked so", "program": "dft", "known_error": "In our tests its exfoliation energies lay within the wide scatter of measurements for three crystals and 35% under the one measurement for a fourth, the gaps of 11 monolayers were on average a fifth narrower than tunnelling spectra give on a substrate (which itself narrows them), and the ionisation energies of three dichalcogenides were within 0.15 eV of the usual values on a substrate, so that with the narrow gaps their affinities came out 0.4 to 0.6 eV too large, while wide-gap BN's ionisation energy was 1.5 eV too small. Those tests were all without HSE06."}, "notes": ["Those differ slightly, which adds to the error of any difference between the runs, and can by itself fail a check.", "The layer's values leave out spin–orbit coupling.", "The shortest contact between the crystal's layers is S–S.", "The layer was relaxed with about 14 Å of vacuum between its images, keeping its symmetry, and wasn't tested for distortions or unstable vibrations. Its cell is converged to about 0.3% by its stress, with any steps made between relaxations in fixed cells.", "The space group and the ground state are the bulk crystal's, as are the sizes of the errors in the later notes, though their warnings about the method hold for the layer too.", "The remaining notes are on the crystal's structure and ground state.", "A crystal with this formula and space group has been made, but this one began from another, predicted structure, and needn't have the same arrangement of atoms."], "caution": "Some of these results are doubtful; see the notes after them.", "structure": {"free_layer": {"layer_group_in_its_standard_setting": "p-3m1", "cell": {"a": 3.411, "b": 3.411, "gamma": 120.0}, "columns": ["element", "x", "y", "height_Å"], "atoms": [["Ti", 0.0, 0.0, 0.0], ["S", 0.3333, 0.6667, -1.406], ["S", 0.6667, 0.3333, 1.406]], "relaxed_in": "r²SCAN+rVV10"}, "bulk_crystal": {"cell": {"a": 3.411, "c": 17.816}, "sites": [["Ti", "3a", 0, 0, 0], ["S", "6c", 0, 0, 0.2544]], "relaxed_in": "r²SCAN+rVV10", "starting_structure": "a calculated one from the Open Quantum Materials Database"}}, "values": {"exfoliation_energy_meV_per_Å2": 18.2, "exfoliation_energy_meV_per_atom": 61, "exfoliation_energy_from_a_better_stacking_meV_per_Å2": 21.3, "layer_band_gap_eV": 0.29, "layer_gap_is_direct": false, "layer_least_direct_gap_eV": 0.62, "layer_valence_top_at": "Γ", "layer_conduction_bottom_at": "M", "layer_band_gap_hse06_eV": 0.79, "layer_ionisation_energy_eV": 6.08, "layer_electron_affinity_eV": 5.79, "layer_magnetic_order": "none", "layer_thickness_between_outermost_nuclei_Å": 2.81, "layer_strain_when_freed_percent": 0.0, "layer_spacing_in_the_crystal_Å": 5.94, "shortest_contact_between_layers_Å": 3.7}, "ground_state": {"method": "r²SCAN+rVV10", "program": "dft", "energy_above_hull_meV_per_atom": 10, "magnetic_order": "none"}, "notes_on_the_results": {"notes": ["By an estimate from runs of rigid layers, the crystal would gain 3.1 meV/Å² by sliding its layers to another stacking.", "Where the edges lie is less sure than the gap, since other valleys may come close.", "In HSE06, by the DFT code, at the same positions and without spin–orbit coupling, the layer's gap is 0.79 eV, indirect by 0.39 eV. The crystal's gap in HSE06 is 0.55 eV.", "The remaining notes are on the crystal's structure and ground state.", "The crystal lies 10 meV per atom above another structure of this formula, one from the Materials Project in space group P-3m1.", "In r²SCAN+rVV10, a gap as narrow as this crystal's is often half the real one, or less."]}, "run_times": {"this_property": ["r²SCAN+rVV10 single point, 8 runs (3 atoms): from 4 s (81 k-points, cell with vacuum) to 25 s (2,816 k-points) on 4 vCPUs, summing to 73 s.", "r²SCAN+rVV10 single point (3 atoms, 2,816 k-points): 11 s on 16 vCPUs (AMD EPYC).", "r²SCAN+rVV10 relaxation in a fixed cell, 2 runs (3 atoms, 256 k-points, cell with vacuum): 5 s (3 steps) and 11 s (2 steps) on 4 vCPUs (AMD EPYC).", "r²SCAN+rVV10 single point with band energies, 2 runs (3 atoms, 81 k-points, cell with vacuum): 4 s (bands at 22 k-points) and 7 s (bands at 103 k-points) on 4 vCPUs (AMD EPYC).", "HSE06 single point with band energies (3 atoms, 144 k-points, bands at 2 k-points): 13 s on 16 vCPUs (AMD EPYC).", "HSE06 single point, 2 runs (3 atoms): 9 s (256 k-points) and 25 s (144 k-points) on 16 vCPUs (AMD EPYC).", "HSE06 single point (3 atoms, 256 k-points): 7 s on 16 vCPUs (AMD EPYC).", "Together these used 24 vCPU-minutes."]}}